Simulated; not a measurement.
{"material": "amorphous Al₁O₁.₂₉N₀.₁₄ on monolayer MoS₂", "family": "amorphous insulators on monolayer channels", "design": {"channel": "MoS2", "host": "Al", "guest": null, "share": 0.1, "nitrogen": 0.1}, "what": "one periodic stack of amorphous Al₁O₁.₂₉N₀.₁₄ and monolayer MoS₂, with two interfaces", "formula": "Al57Mo12H8N9O76S24", "method": "A stack is periodic, with one perfect trigonal prismatic sheet of 12 formula units between the two faces of a film of the insulator. The film was melted and quenched alone by the learned potential PET-MAD, with every mass set to 25 u, and four hydrogens on each face, which extra anions balance (two H₂O in an oxide). Restraints kept it within 21 Å, the anions apart, and each hydrogen on an anion near its face. That potential, with D3's dispersion, laid the sheet on the film and set the stack's height. Then r²SCAN+rVV10 relaxed its atoms for up to about eight steps at Γ, and r²SCAN at one other k-point lined up the sheet and the film's middle by the potentials at their atoms. The insulator's edges are medians over 6 cells of the glass alone, which PET-MAD quenched and r²SCAN relaxed. They are from PBE0 with 1/ε∞ of exact exchange, in one snapshot of PET-MAD's zero-point and 300 K vibrations. The sheet is cut from the 2H crystal, as r²SCAN+rVV10 relaxes that. Its edges are the free sheet's in HSE06, each moved as spin–orbit coupling moves r²SCAN's. The code is our DFT code, but for the crystal, the spin–orbit shifts and the glass's ε∞, which are VASP's.", "check_against_measurements": {"summary": "This method failed its check, against 20 barriers for holes by photoemission on MoS₂ and WS₂ of one or more layers. A change of insulator was 1.31 eV off (root mean square), where 0.5 was allowed and predicting no change gives 1.28. The values were 1.0 eV off, and the worst, one each of TiO₂ and ZnO, 2.5 eV. Three changes of channel on silica were 0.95 eV off, against 0.57. Six conduction edges by internal photoemission were from 0.4 eV too low to 1.4 eV too high. These figures are from before hydrogen was tethered to the anions in the melt. The channel's gap, which the barrier for electrons subtracts, is unchecked, as are the density, the permittivity and the bonds.", "properties": {}}, "caveats": ["The barriers rest on the dipoles of the film's faces, which the potential and the assumed amount of hydrogen set, and the standard errors leave that out. The potential feels no long-range field, and nothing keeps a film unpolarised. So a stack's barriers are for the film's middle, between faces whose own can differ by 2 eV. An insulator that is grown on a sheet may meet it quite differently, and its screening of the sheet's gap isn't included.", "A stack has a gap if r²SCAN gives it over 0.3 eV at its one k-point. The others are averaged in, and the mean is unsound if they are the majority.", "By our own rule, a cell is partly crystallised if its cations' strongest Bragg peak is over half a perfect crystal's. Glassy ones have 0.15 to 0.4 of it, and some lie between.", "The hybrid's gaps of these glasses can miss those of real films by about 2 eV either way. Silica's is 9.9 eV against a measured 8.9 (Afanas'ev and Stesmans, 2000).", "The quick quench leaves defects in some films, such as molecules of water, or silicon with under four anions."], "against_photoemission": "This very pair wasn't compared. In the check's Al₂O₃ on monolayer MoS₂, the insulator's conduction edge over the channel's valence edge is 0.31 eV above one group's measured value, and the barrier for holes is 0.61 eV below one group's measured value. In the check's Al₂O₃ on multilayer MoS₂, the barrier for holes is within 0.1 eV of the median of 2 series of measurements (whose values span 0.0 eV). Nitrogen moves the valence edge, and this design may miss by another amount.", "this_stack": {"electron_barrier_ev": 1.812, "hole_barrier_ev": 2.579, "r2scan_gap_at_one_k_point_ev": 1.73}, "mean_of_all_stacks": {"electron_barrier_ev": 2.194, "hole_barrier_ev": 2.197, "percent_with_a_gap": 100.0}, "partly_crystallised": false, "strongest_bragg_peak_of_the_cations": 0.194, "closest_pair_across_without_hydrogen": {"atoms": "S–O", "angstrom": 3.08}, "hydrogens_on_no_anion": 0, "oxygens_with_two_or_more_hydrogens": 0, "quench_ps": 14.1, "structure_from_learned_potential": {"lattice_angstrom": [[11.0, 0.0, 0.0], [-5.5, 9.526, 0.0], [0.0, 0.0, 25.942]], "sites_fractional": [["Mo", 0.1647, 0.673, 0.0557], ["S", 0.832, 0.3405, 0.9955], ["S", 0.8324, 0.3403, 0.1153], ["Mo", 0.3311, 0.0053, 0.0562], ["S", 0.9985, 0.6734, 0.9958], ["S", 0.9979, 0.673, 0.1157], ["Mo", 0.1643, 0.1732, 0.0555], ["S", 0.8321, 0.839, 0.9953], ["S", 0.8315, 0.8407, 0.1155], ["Mo", 0.3322, 0.5079, 0.0555], ["S", 0.9985, 0.1732, 0.9949], ["S", 0.9962, 0.1733, 0.1141], ["Mo", 0.4986, 0.8396, 0.0557], ["S", 0.1647, 0.5075, 0.9959], ["S", 0.1649, 0.5064, 0.1153], ["Mo", 0.4986, 0.3402, 0.0554], ["S", 0.1647, 0.006, 0.9967], ["S", 0.1639, 0.0064, 0.116], ["Mo", 0.6657, 0.6738, 0.0557], ["S", 0.3317, 0.3405, 0.9957], ["S", 0.3319, 0.341, 0.1153], ["Mo", 0.8313, 0.0057, 0.0547], ["S", 0.5004, 0.6751, 0.9963], ["S", 0.4989, 0.6737, 0.1157], ["Mo", 0.666, 0.1729, 0.0553], ["S", 0.3315, 0.8395, 0.9959], ["S", 0.3316, 0.839, 0.1158], ["Mo", 0.8322, 0.5067, 0.0555], ["S", 0.4976, 0.1717, 0.9961], ["S", 0.4992, 0.1737, 0.1155], ["Mo", 0.9974, 0.8392, 0.0559], ["S", 0.6655, 0.5069, 0.9956], ["S", 0.6654, 0.507, 0.1155], ["Mo", 0.9983, 0.3403, 0.055], ["S", 0.6645, 0.0059, 0.9953], ["S", 0.666, 0.0065, 0.1152], ["O", 0.522, 0.0971, 0.513], ["O", 0.9685, 0.4845, 0.5013], ["O", 0.455, 0.2354, 0.3968], ["Al", 0.5025, 0.3947, 0.3633], ["Al", 0.9028, 0.7706, 0.2946], ["O", 0.8208, 0.6342, 0.552], ["O", 0.1305, 0.3494, 0.6786], ["O", 0.2909, 0.7872, 0.4231], ["Al", 0.8303, 0.4395, 0.4508], ["Al", 0.1932, 0.0258, 0.6247], ["Al", 0.6933, 0.2754, 0.6404], ["O", 0.2656, 0.005, 0.6826], ["O", 0.7917, 0.9356, 0.5389], ["O", 0.9294, 0.8906, 0.7303], ["Al", 0.8502, 0.717, 0.7087], ["Al", 0.1466, 0.2806, 0.527], ["Al", 0.7242, 0.58, 0.8042], ["O", 0.7326, 0.7454, 0.4694], ["Al", 0.2502, 0.279, 0.6913], ["O", 0.7646, 0.3455, 0.5779], ["O", 0.5274, 0.1142, 0.6354], ["Al", 0.9707, 0.2822, 0.7189], ["N", 0.1424, 0.8657, 0.7858], ["O", 0.8304, 0.0099, 0.4252], ["Al", 0.6393, 0.0768, 0.4711], ["N", 0.003, 0.2617, 0.5716], ["O", 0.6954, 0.2189, 0.881], ["Al", 0.4593, 0.029, 0.5748], ["O", 0.2184, 0.9849, 0.385], ["Al", 0.4183, 0.9671, 0.6813], ["O", 0.1192, 0.3419, 0.7718], ["O", 0.7621, 0.6573, 0.6491], ["O", 0.3219, 0.8248, 0.6365], ["O", 0.4132, 0.9323, 0.7486], ["Al", 0.1245, 0.1976, 0.7999], ["Al", 0.9724, 0.1956, 0.4347], ["O", 0.2652, 0.2691, 0.8439], ["O", 0.0806, 0.9343, 0.2903], ["Al", 0.6742, 0.4458, 0.548], ["N", 0.3698, 0.5569, 0.8868], ["Al", 0.9465, 0.0434, 0.5809], ["Al", 0.0965, 0.6666, 0.5249], ["O", 0.1397, 0.3343, 0.4637], ["Al", 0.3147, 0.1496, 0.8696], ["Al", 0.065, 0.702, 0.7465], ["Al", 0.3655, 0.726, 0.5889], ["O", 0.5415, 0.4921, 0.5083], ["O", 0.8485, 0.7301, 0.845], ["O", 0.4301, 0.4276, 0.7035], ["Al", 0.197, 0.679, 0.3635], ["Al", 0.5559, 0.1774, 0.3536], ["O", 0.3238, 0.3487, 0.3834], ["O", 0.2831, 0.4079, 0.5656], ["O", 0.8798, 0.608, 0.7629], ["O", 0.5722, 0.9233, 0.689], ["N", 0.9847, 0.0313, 0.8228], ["O", 0.6892, 0.3862, 0.6915], ["Al", 0.185, 0.0109, 0.5168], ["O", 0.9484, 0.2799, 0.3853], ["Al", 0.3898, 0.7488, 0.4662], ["O", 0.8477, 0.595, 0.3086], ["Al", 0.1446, 0.6829, 0.6504], ["O", 0.6731, 0.6173, 0.7391], ["Al", 0.8582, 0.6261, 0.3796], ["O", 0.3111, 0.1379, 0.4735], ["O", 0.0633, 0.1633, 0.2282], ["O", 0.5423, 0.5224, 0.8192], ["Al", 0.3318, 0.934, 0.8079], ["N", 0.9318, 0.3797, 0.2845], ["N", 0.0808, 0.8249, 0.4913], ["O", 0.1802, 0.9839, 0.8822], ["O", 0.2108, 0.5742, 0.6166], ["O", 0.6873, 0.3967, 0.8057], ["Al", 0.7814, 0.4032, 0.3161], ["N", 0.3912, 0.6408, 0.7683], ["Al", 0.2602, 0.4523, 0.4132], ["O", 0.811, 0.4336, 0.3839], ["O", 0.7961, 0.9716, 0.6287], ["Al", 0.926, 0.9808, 0.3744], ["Al", 0.226, 0.9336, 0.3192], ["Al", 0.5733, 0.5899, 0.452], ["O", 0.4234, 0.1149, 0.8275], ["Al", 0.8879, 0.3185, 0.5404], ["O", 0.671, 0.8677, 0.7793], ["Al", 0.7503, 0.045, 0.6798], ["Al", 0.4692, 0.4978, 0.5688], ["Al", 0.5006, 0.2019, 0.4619], ["N", 0.0229, 0.7435, 0.6803], ["O", 0.2096, 0.5337, 0.3702], ["O", 0.7051, 0.1953, 0.321], ["O", 0.1877, 0.1524, 0.7415], ["Al", 0.4945, 0.5566, 0.7566], ["O", 0.5718, 0.8894, 0.4712], ["Al", 0.8515, 0.9645, 0.7736], ["O", 0.8751, 0.1005, 0.7304], ["O", 0.4773, 0.3104, 0.8902], ["Al", 0.9739, 0.0121, 0.2623], ["O", 0.0485, 0.6913, 0.3865], ["O", 0.1977, 0.1836, 0.6337], ["Al", 0.1252, 0.9657, 0.7298], ["O", 0.4119, 0.6022, 0.4478], ["O", 0.924, 0.3902, 0.7497], ["Al", 0.1964, 0.5255, 0.7595], ["O", 0.4097, 0.0653, 0.31], ["O", 0.5937, 0.3476, 0.3185], ["Al", 0.2592, 0.1608, 0.4079], ["Al", 0.3498, 0.6677, 0.8402], ["O", 0.6653, 0.3538, 0.4848], ["Al", 0.0419, 0.9062, 0.8378], ["O", 0.0873, 0.0978, 0.5287], ["O", 0.3943, 0.8403, 0.8417], ["O", 0.6146, 0.552, 0.3916], ["Al", 0.4157, 0.4281, 0.8674], ["Al", 0.8758, 0.2149, 0.3265], ["Al", 0.6064, 0.4844, 0.6666], ["O", 0.156, 0.6251, 0.7169], ["O", 0.8208, 0.1962, 0.4858], ["Al", 0.737, 0.9006, 0.4752], ["O", 0.056, 0.6767, 0.5891], ["Al", 0.9272, 0.7237, 0.6125], ["Al", 0.5131, 0.8404, 0.7542], ["O", 0.5792, 0.1218, 0.4176], ["O", 0.8413, 0.8415, 0.2504], ["O", 0.911, 0.0687, 0.3179], ["O", 0.2881, 0.0149, 0.5707], ["O", 0.2358, 0.7844, 0.3105], ["Al", 0.7889, 0.4192, 0.7494], ["O", 0.5092, 0.6784, 0.5856], ["Al", 0.15, 0.394, 0.6126], ["O", 0.1579, 0.5841, 0.8204], ["Al", 0.8768, 0.7267, 0.4942], ["O", 0.2828, 0.7117, 0.5239], ["O", 0.0105, 0.9174, 0.6013], ["O", 0.882, 0.8054, 0.3633], ["N", 0.5537, 0.4158, 0.6024], ["O", 0.5215, 0.9063, 0.5749], ["Al", 0.5842, 0.2612, 0.8509], ["O", 0.077, 0.1097, 0.4085], ["Al", 0.1556, 0.8355, 0.4259], ["Al", 0.6526, 0.8621, 0.5871], ["O", 0.844, 0.6053, 0.4479], ["O", 0.8091, 0.2235, 0.6665], ["H", 0.032, 0.4596, 0.2892], ["H", 0.9217, 0.3615, 0.2458], ["H", 0.4495, 0.0455, 0.2802], ["H", 0.0997, 0.1658, 0.1944], ["H", 0.0861, 0.5066, 0.8398], ["H", 0.8003, 0.76, 0.8687], ["H", 0.3179, 0.5447, 0.9203], ["H", 0.6644, 0.1238, 0.8913]]}, "structure_after_r2scan": {"lattice_angstrom": [[11.0, 0.0, 0.0], [-5.5, 9.526, 0.0], [0.0, 0.0, 25.942]], "sites_fractional": [["Mo", 0.1533, 0.7074, 0.0598], ["S", 0.8192, 0.3737, 0.9994], ["S", 0.8207, 0.3742, 0.12], ["Mo", 0.3197, 0.0399, 0.0606], ["S", 0.9866, 0.7074, 0.9996], ["S", 0.9863, 0.707, 0.1201], ["Mo", 0.1526, 0.207, 0.0603], ["S", 0.8199, 0.8732, 0.9993], ["S", 0.8197, 0.8743, 0.1199], ["Mo", 0.3205, 0.5408, 0.0598], ["S", 0.987, 0.2071, 0.9992], ["S", 0.9848, 0.2077, 0.1194], ["Mo", 0.4864, 0.8737, 0.0604], ["S", 0.1539, 0.5413, 0.9994], ["S", 0.1531, 0.5402, 0.1198], ["Mo", 0.4868, 0.3732, 0.0601], ["S", 0.1535, 0.0411, 0.0004], ["S", 0.1524, 0.0397, 0.1204], ["Mo", 0.6532, 0.7072, 0.0599], ["S", 0.3199, 0.3724, 0.0], ["S", 0.3202, 0.3741, 0.1202], ["Mo", 0.8198, 0.0403, 0.0594], ["S", 0.4873, 0.7087, 0.0001], ["S", 0.4867, 0.7068, 0.1204], ["Mo", 0.6537, 0.207, 0.0601], ["S", 0.3203, 0.8744, 0.9998], ["S", 0.3193, 0.8729, 0.1206], ["Mo", 0.8198, 0.5405, 0.0598], ["S", 0.4862, 0.2053, 0.0005], ["S", 0.4872, 0.2071, 0.1206], ["Mo", 0.9861, 0.8736, 0.0599], ["S", 0.6527, 0.54, 0.9995], ["S", 0.6534, 0.5405, 0.1201], ["Mo", 0.9864, 0.374, 0.0593], ["S", 0.6524, 0.04, 0.9997], ["S", 0.6541, 0.0405, 0.1202], ["O", 0.5214, 0.0865, 0.5119], ["O", 0.9702, 0.474, 0.4996], ["O", 0.4567, 0.2256, 0.3954], ["Al", 0.5041, 0.385, 0.3619], ["Al", 0.9048, 0.7609, 0.2923], ["O", 0.8228, 0.6233, 0.5504], ["O", 0.1308, 0.3389, 0.677], ["O", 0.2928, 0.7774, 0.4216], ["Al", 0.8318, 0.4308, 0.4494], ["Al", 0.1927, 0.0146, 0.6246], ["Al", 0.6928, 0.2674, 0.6395], ["O", 0.261, 0.9896, 0.6831], ["O", 0.7924, 0.9251, 0.5375], ["O", 0.9373, 0.8848, 0.7282], ["Al", 0.8532, 0.7095, 0.7067], ["Al", 0.1488, 0.2706, 0.5255], ["Al", 0.7292, 0.5751, 0.8033], ["O", 0.7338, 0.7347, 0.468], ["Al", 0.255, 0.275, 0.6903], ["O", 0.7655, 0.3348, 0.5768], ["O", 0.5268, 0.1047, 0.635], ["Al", 0.9739, 0.2765, 0.7178], ["N", 0.1467, 0.8595, 0.7857], ["O", 0.8315, 0.9985, 0.4237], ["Al", 0.6394, 0.0665, 0.4702], ["N", 0.0046, 0.251, 0.5701], ["O", 0.6968, 0.2086, 0.8787], ["Al", 0.4596, 0.0192, 0.5741], ["O", 0.2221, 0.9761, 0.3832], ["Al", 0.419, 0.9564, 0.6807], ["O", 0.1238, 0.3383, 0.7711], ["O", 0.7621, 0.6523, 0.6473], ["O", 0.3233, 0.8157, 0.6353], ["O", 0.4197, 0.9274, 0.7483], ["Al", 0.1305, 0.196, 0.7998], ["Al", 0.9727, 0.1844, 0.4337], ["O", 0.2689, 0.2653, 0.8447], ["O", 0.0845, 0.9247, 0.2886], ["Al", 0.6756, 0.4363, 0.5466], ["N", 0.38, 0.5543, 0.8881], ["Al", 0.9474, 0.0342, 0.5794], ["Al", 0.0986, 0.6565, 0.523], ["O", 0.141, 0.3236, 0.4621], ["Al", 0.3172, 0.1439, 0.8696], ["Al", 0.0674, 0.6963, 0.7444], ["Al", 0.367, 0.7171, 0.5877], ["O", 0.5427, 0.4824, 0.5071], ["O", 0.8519, 0.726, 0.8444], ["O", 0.4336, 0.4247, 0.7021], ["Al", 0.199, 0.6695, 0.3617], ["Al", 0.5579, 0.1679, 0.3523], ["O", 0.325, 0.3384, 0.3819], ["O", 0.2844, 0.3982, 0.5644], ["O", 0.8831, 0.6025, 0.7627], ["O", 0.5751, 0.9135, 0.6879], ["N", 0.9927, 0.0257, 0.8202], ["O", 0.6915, 0.3801, 0.6905], ["Al", 0.1869, 0.0017, 0.516], ["O", 0.9496, 0.2688, 0.3841], ["Al", 0.3917, 0.7384, 0.4645], ["O", 0.8494, 0.5856, 0.3066], ["Al", 0.1452, 0.672, 0.6488], ["O", 0.6774, 0.6123, 0.7382], ["Al", 0.8598, 0.6167, 0.3778], ["O", 0.3127, 0.1289, 0.4721], ["O", 0.0726, 0.1574, 0.228], ["O", 0.5472, 0.5168, 0.8185], ["Al", 0.3368, 0.9275, 0.8075], ["N", 0.9331, 0.3689, 0.2822], ["N", 0.0833, 0.8161, 0.4897], ["O", 0.1821, 0.9793, 0.884], ["O", 0.2119, 0.5644, 0.6155], ["O", 0.6908, 0.3904, 0.8048], ["Al", 0.7831, 0.3936, 0.3145], ["N", 0.3969, 0.6368, 0.769], ["Al", 0.2608, 0.4416, 0.4115], ["O", 0.8139, 0.4254, 0.3822], ["O", 0.7981, 0.9654, 0.6272], ["Al", 0.927, 0.971, 0.3727], ["Al", 0.2298, 0.9237, 0.3176], ["Al", 0.5743, 0.5794, 0.4508], ["O", 0.4242, 0.1089, 0.8267], ["Al", 0.8892, 0.308, 0.5391], ["O", 0.6776, 0.8636, 0.7785], ["Al", 0.7529, 0.0382, 0.6786], ["Al", 0.4706, 0.4877, 0.5677], ["Al", 0.5018, 0.1924, 0.4606], ["N", 0.0169, 0.7213, 0.6777], ["O", 0.2105, 0.5238, 0.3688], ["O", 0.7077, 0.1862, 0.3201], ["O", 0.1989, 0.1537, 0.7422], ["Al", 0.4991, 0.5514, 0.756], ["O", 0.5729, 0.8793, 0.4695], ["Al", 0.8581, 0.9586, 0.7716], ["O", 0.8803, 0.0942, 0.7285], ["O", 0.4815, 0.3045, 0.89], ["Al", 0.9804, 0.0042, 0.2611], ["O", 0.0516, 0.6848, 0.384], ["O", 0.2035, 0.1751, 0.6339], ["Al", 0.1327, 0.9686, 0.7325], ["O", 0.413, 0.5917, 0.446], ["O", 0.9294, 0.3869, 0.748], ["Al", 0.201, 0.5226, 0.7604], ["O", 0.4127, 0.0564, 0.308], ["O", 0.5956, 0.338, 0.3174], ["Al", 0.2605, 0.1511, 0.4063], ["Al", 0.3583, 0.6643, 0.8412], ["O", 0.6671, 0.3445, 0.4833], ["Al", 0.0465, 0.9, 0.8384], ["O", 0.088, 0.0876, 0.5272], ["O", 0.3992, 0.836, 0.8425], ["O", 0.6171, 0.5407, 0.3909], ["Al", 0.4217, 0.4236, 0.8672], ["Al", 0.878, 0.2054, 0.3253], ["Al", 0.6093, 0.479, 0.6649], ["O", 0.1643, 0.6228, 0.717], ["O", 0.8214, 0.1842, 0.4847], ["Al", 0.738, 0.8896, 0.4738], ["O", 0.0598, 0.6693, 0.5868], ["Al", 0.9286, 0.713, 0.611], ["Al", 0.5191, 0.8345, 0.7534], ["O", 0.5802, 0.1117, 0.4164], ["O", 0.8471, 0.8348, 0.2476], ["O", 0.9127, 0.0587, 0.3159], ["O", 0.2887, 0.0054, 0.5703], ["O", 0.2404, 0.7752, 0.3087], ["Al", 0.7926, 0.4137, 0.7483], ["O", 0.5098, 0.6687, 0.5848], ["Al", 0.1502, 0.3841, 0.6111], ["O", 0.1658, 0.5778, 0.8225], ["Al", 0.8792, 0.7175, 0.4928], ["O", 0.2851, 0.7016, 0.5222], ["O", 0.0114, 0.9082, 0.6004], ["O", 0.8825, 0.7958, 0.3608], ["N", 0.5555, 0.4054, 0.6013], ["O", 0.5234, 0.8975, 0.5739], ["Al", 0.5866, 0.2546, 0.8498], ["O", 0.0783, 0.0988, 0.4065], ["Al", 0.1587, 0.8271, 0.4242], ["Al", 0.6542, 0.8525, 0.5863], ["O", 0.8485, 0.5975, 0.4463], ["O", 0.809, 0.2162, 0.666], ["H", 0.0343, 0.4481, 0.2853], ["H", 0.918, 0.3473, 0.2438], ["H", 0.4534, 0.0378, 0.2782], ["H", 0.1348, 0.1707, 0.2001], ["H", 0.0936, 0.5027, 0.8425], ["H", 0.8018, 0.7572, 0.8665], ["H", 0.3184, 0.5344, 0.9196], ["H", 0.6657, 0.1146, 0.89]]}, "definitions": "The barrier for holes is the channel's valence edge less the insulator's, and that for electrons is the insulator's conduction edge less the channel's. By our own rule, the glass's valence edge passes over one filled level for every 20 anions, which in oxides usually puts it 0.2 to 0.7 eV under the highest, and with nitrogen can put it further. Its conduction edge passes over up to as many empty levels that are spread over fewer than ten atoms.", "run_times": ["r²SCAN and HSE06 on the channel in our DFT code, 2 runs (3 to 12 atoms): 8 to 30 s each on 16 vCPUs (AMD EPYC, Intel Xeon).", "melt, quench and vibrations of the glass with PET-MAD, 6 runs (124 atoms): 1,336 to 3,092 s each on 4 vCPUs (AMD EPYC, Intel Xeon).", "r²SCAN relaxation of the glass in our DFT code, 6 runs (124 atoms): 96 to 401 s each on 16 vCPUs (AMD EPYC, Intel Xeon).", "levels of the glass in our DFT code, once with HSE06 and twice with dielectric-dependent PBE0, 6 runs (124 atoms): 102 to 258 s each on 16 vCPUs (AMD EPYC, Intel Xeon).", "melt and quench of the film with PET-MAD, 16 runs (150 atoms): 2,369 to 3,642 s each on 4 vCPUs (AMD EPYC).", "relaxation of the sheet on the film with PET-MAD and D3, 16 runs (186 atoms): 298 to 950 s each on 4 vCPUs (AMD EPYC, Intel Xeon).", "r²SCAN+rVV10 relaxation of the stack in our DFT code, 16 runs (186 atoms): 62 to 289 s each on 16 vCPUs (AMD EPYC, Intel Xeon)."]}